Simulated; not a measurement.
{"formula": "LiRuIn2", "space_group": "Fm-3m", "property": "Bader charges", "method": {"name": "r²SCAN, with Bader's analysis of the density", "program": "our DFT code", "known_error": "In our tests on over 100 crystals, our DFT code's and VASP's mean charges of an element differed by 0.01 e in the median, and by about 0.3 e at most, in perchlorates, where our DFT code's match a calculation with all the electrons."}, "notes": ["A Bader charge is not an oxidation state: in a salt it's usually smaller, and in an alloy it also counts how the atoms share the space.", "Our own script averages the atoms' charges, and gives any maximum of the density on a bond between two like atoms of a non-metal or metalloid to those atoms.", "Electrons between the atoms, as in an electride, count as an atom's unless the density has a maximum there."], "structure": {"cell": {"a": 6.464}, "sites": [["Li", "4a", 0, 0, 0], ["Ru", "4b", 0.5, 0.5, 0.5], ["In", "8c", 0.25, 0.25, 0.25]], "relaxed_in": "r²SCAN", "starting_structure": "a measured one from the Crystallography Open Database"}, "values": {"mean_charges_e": {"Li": 0.85, "Ru": -1.06, "In": 0.11}, "mean_basin_volumes_Å3": {"Li": 3.4, "Ru": 22.6, "In": 20.8}}, "ground_state": {"method": "r²SCAN", "program": "our DFT code", "energy_above_hull_meV_per_atom": 54, "magnetic_order": "none"}, "run_times": {"this_property": ["Our DFT code, r²SCAN single point with Bader charges (4 atoms, 15×15×15 k-mesh): 9 s on 4 vCPUs (AMD EPYC)."]}}